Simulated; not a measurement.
{"formula": "SnGe4O9", "space_group": "C2", "property": "infrared spectrum", "method": {"name": "r²SCAN, from the harmonic vibrations at Γ and the Born charges", "program": "dft", "known_error": "In our tests of r²SCAN on 200 measured infrared and Raman lines of 41 crystals, half of the frequencies were within 1.6% and nine in ten within 7%, soft ones worst, but no intensity was compared with a measurement."}, "notes": ["By symmetry, the optical modes are 18A + 21B, seen in both Raman and infrared spectra.", "Only a few kinds of bond are examined in naming a mode's motion, so it may also stretch others.", "The lines are at their harmonic, transverse frequencies. Stability away from Γ wasn't calculated. Intensities are areas, averaged over directions and for a mole of the formula as it's written. A relative one has the largest as 100. Brackets give the direction of the field that is absorbed. Only the main shares of the kinetic energy are given.", "The values leave out spin–orbit coupling.", "The remaining notes are on the crystal's structure and ground state.", "The gap in r²SCAN is typically 20 to 30% too narrow, by our tests."], "caution": "Some of these results are doubtful; see the notes after them.", "structure": {"cell": {"a": 7.385, "b": 11.504, "c": 4.645, "beta": 114.76}, "sites": [["Sn", "2a", 0, 0, 0], ["Ge", "2a", 0, 0.708, 0], ["Ge", "2b", 0, 0.5318, 0.5], ["Ge", "4c", 0.2198, 0.3108, 0.3185], ["O", "2a", 0, 0.2709, 0], ["O", "4c", 0.1059, 0.8385, 0.8445], ["O", "4c", 0.1307, 0.5981, 0.8642], ["O", "4c", 0.1983, 0.4434, 0.4966], ["O", "4c", 0.22, 0.7045, 0.3933]], "relaxed_in": "r²SCAN", "starting_structure": "a calculated one from the Open Quantum Materials Database"}, "values": {"infrared_active_lines": 39, "strongest_line_cm-1": 777, "its_intensity_km_per_mol": 1394, "total_intensity_km_per_mol": 10338, "highest_polar_longitudinal_frequency_cm-1": 988, "lines": [{"frequency_cm-1": 47, "symmetry": "B (⊥ b)", "relative_intensity": 14, "raman_active": true, "kinetic_energy": "Sn 70%, Ge 19%"}, {"frequency_cm-1": 83, "symmetry": "B (⊥ b)", "relative_intensity": 4, "raman_active": true, "kinetic_energy": "Sn 73%, Ge 18%"}, {"frequency_cm-1": 127, "symmetry": "B (⊥ b)", "relative_intensity": 1, "raman_active": true, "kinetic_energy": "O 72%, Ge 27%"}, {"frequency_cm-1": 130, "symmetry": "A (∥ b)", "relative_intensity": 4, "raman_active": true, "kinetic_energy": "Sn 69%, Ge 25%"}, {"frequency_cm-1": 142, "symmetry": "B (⊥ b)", "relative_intensity": 2, "raman_active": true, "kinetic_energy": "O 68%, Ge 27%"}, {"frequency_cm-1": 155, "symmetry": "A (∥ b)", "relative_intensity": 6, "raman_active": true, "kinetic_energy": "O 65%, Ge 35%"}, {"frequency_cm-1": 165, "symmetry": "A (∥ b)", "relative_intensity": 17, "raman_active": true, "kinetic_energy": "O 73%, Ge 25%"}, {"frequency_cm-1": 171, "symmetry": "B (⊥ b)", "relative_intensity": 4, "raman_active": true, "kinetic_energy": "Ge 68%, O 32%"}, {"frequency_cm-1": 199, "symmetry": "B (⊥ b)", "relative_intensity": 20, "raman_active": true, "kinetic_energy": "O 75%, Ge 22%"}, {"frequency_cm-1": 209, "symmetry": "A (∥ b)", "relative_intensity": 17, "raman_active": true, "kinetic_energy": "Ge 50%, O 48%"}, {"frequency_cm-1": 221, "symmetry": "B (⊥ b)", "relative_intensity": 4, "raman_active": true, "kinetic_energy": "Ge 54%, O 45%"}, {"frequency_cm-1": 233, "symmetry": "B (⊥ b)", "relative_intensity": 13, "raman_active": true, "kinetic_energy": "Ge 66%, O 33%"}, {"frequency_cm-1": 253, "symmetry": "B (⊥ b)", "relative_intensity": 58, "raman_active": true, "kinetic_energy": "O 75%, Ge 25%"}, {"frequency_cm-1": 262, "symmetry": "A (∥ b)", "relative_intensity": 5, "raman_active": true, "kinetic_energy": "O 50%, Ge 47%"}, {"frequency_cm-1": 275, "symmetry": "A (∥ b)", "relative_intensity": 1, "raman_active": true, "kinetic_energy": "Ge 56%, O 44%"}, {"frequency_cm-1": 311, "symmetry": "B (⊥ b)", "relative_intensity": 0, "raman_active": true, "kinetic_energy": "Ge 57%, O 42%"}, {"frequency_cm-1": 319, "symmetry": "A (∥ b)", "relative_intensity": 0, "raman_active": true, "kinetic_energy": "O 68%, Ge 32%"}, {"frequency_cm-1": 328, "symmetry": "B (⊥ b)", "relative_intensity": 10, "raman_active": true, "kinetic_energy": "O 65%, Ge 35%"}, {"frequency_cm-1": 343, "symmetry": "A (∥ b)", "relative_intensity": 27, "raman_active": true, "kinetic_energy": "O 72%, Ge 28%"}, {"frequency_cm-1": 358, "symmetry": "B (⊥ b)", "relative_intensity": 12, "raman_active": true, "kinetic_energy": "O 64%, Ge 36%"}, {"frequency_cm-1": 393, "symmetry": "A (∥ b)", "relative_intensity": 1, "raman_active": true, "kinetic_energy": "O 74%, Ge 26%"}, {"frequency_cm-1": 407, "symmetry": "B (⊥ b)", "relative_intensity": 14, "raman_active": true, "kinetic_energy": "O 83%, Ge 17%"}, {"frequency_cm-1": 415, "symmetry": "A (∥ b)", "relative_intensity": 0, "raman_active": true, "kinetic_energy": "O 54%, Ge 46%"}, {"frequency_cm-1": 440, "symmetry": "B (⊥ b)", "relative_intensity": 2, "raman_active": true, "kinetic_energy": "O 77%, Ge 22%"}, {"frequency_cm-1": 441, "symmetry": "A (∥ b)", "relative_intensity": 2, "raman_active": true, "kinetic_energy": "O 95%"}, {"frequency_cm-1": 488, "symmetry": "A (∥ b)", "relative_intensity": 20, "raman_active": true, "kinetic_energy": "O 95%"}, {"frequency_cm-1": 502, "symmetry": "A (∥ b)", "relative_intensity": 47, "raman_active": true, "kinetic_energy": "O 65%, Ge 35%"}, {"frequency_cm-1": 517, "symmetry": "B (⊥ b)", "relative_intensity": 3, "raman_active": true, "kinetic_energy": "O 81%, Ge 19%", "motion": "stretches Ge–O"}, {"frequency_cm-1": 542, "symmetry": "B (⊥ b)", "relative_intensity": 88, "raman_active": true, "kinetic_energy": "O 69%, Ge 30%", "motion": "stretches Ge–O"}, {"frequency_cm-1": 551, "symmetry": "A (∥ b)", "relative_intensity": 2, "raman_active": true, "kinetic_energy": "O 97%"}, {"frequency_cm-1": 674, "symmetry": "B (⊥ b)", "relative_intensity": 95, "raman_active": true, "kinetic_energy": "O 88%", "motion": "stretches Ge–O"}, {"frequency_cm-1": 741, "symmetry": "A (∥ b)", "relative_intensity": 82, "raman_active": true, "kinetic_energy": "O 89%", "motion": "stretches Ge–O"}, {"frequency_cm-1": 763, "symmetry": "A (∥ b)", "relative_intensity": 0, "raman_active": true, "kinetic_energy": "O 91%", "motion": "stretches Ge–O"}, {"frequency_cm-1": 777, "symmetry": "B (⊥ b)", "relative_intensity": 100, "raman_active": true, "kinetic_energy": "O 84%, Ge 16%", "motion": "stretches Ge–O"}, {"frequency_cm-1": 814, "symmetry": "B (⊥ b)", "relative_intensity": 10, "raman_active": true, "kinetic_energy": "O 90%", "motion": "stretches Ge–O"}, {"frequency_cm-1": 841, "symmetry": "B (⊥ b)", "relative_intensity": 6, "raman_active": true, "kinetic_energy": "O 89%", "motion": "stretches Ge–O"}, {"frequency_cm-1": 858, "symmetry": "A (∥ b)", "relative_intensity": 0, "raman_active": true, "kinetic_energy": "O 93%", "motion": "stretches Ge–O"}, {"frequency_cm-1": 874, "symmetry": "A (∥ b)", "relative_intensity": 12, "raman_active": true, "kinetic_energy": "O 96%", "motion": "stretches Ge–O"}, {"frequency_cm-1": 956, "symmetry": "B (⊥ b)", "relative_intensity": 38, "raman_active": true, "kinetic_energy": "O 94%", "motion": "stretches Ge–O"}]}, "ground_state": {"method": "r²SCAN", "program": "dft", "energy_above_hull_meV_per_atom": 73, "magnetic_order": "none"}, "notes_on_the_results": {"notes": ["The second strongest line, at 674 cm⁻¹, is 95% as strong as the strongest, so a small error could make them change places.", "The Born charges, as means over directions and each element's atoms, are 3.31 for Sn, 3.75 for Ge and −2.04 for O. A line's dipole needn't follow from the mean Born charges, since their principal values run from 2.21 to 4.03 for Sn, from 3.07 to 4.73 for Ge and from −3.56 to −1.03 for O.", "In this method a strain lowers the structure's energy, so it is mechanically unstable, and these values are for it undistorted."]}, "run_times": {"this_property": ["r²SCAN DFPT Γ-point phonons, permittivity and Born charges with their ground state (14 atoms, 54 k-points, further k-points of its own for the field's response): 28 s on 16 vCPUs (AMD EPYC)."]}}